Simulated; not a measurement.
{"formula": "LaV3O9", "space_group": "P2_1/m", "property": "point defect", "of": {"defect": "La on V's site", "site": ["V", "2e", 0.7358, 0.25, 0.3487]}, "method": {"name": "r²SCAN supercell at one k-point, searched from several starting structures in PBEsol, corrected for its size, and set against HSE06's band edges", "program": "VASP 6.6.1, with our DFT code for the band edges and the permittivity, and pydefect 0.10.1 for the correction", "known_error": "This sort of defect wasn't checked systematically, but donors' levels deeper than 0.1 eV were 0.4 eV from measured ones on average, and anion vacancies' 0.6 eV, and localised holes were up to 0.8 eV too deep; formation energies were 0.5 eV off for Schottky and Frenkel pairs, nearly all in halides, and a like calculation of neutral oxygen vacancies was 0.8 eV off."}, "notes": ["Where La has a partly filled d or f shell, its levels are less sure, since r²SCAN misplaces such a shell.", "O₂ is taken as no richer than at 1000 K and 1 bar, and all else is at 0 K.", "The remaining notes are on the crystal's structure and ground state.", "In our tests on thirteen oxides of pentavalent V, the gap in r²SCAN was from 13% narrower than the measured one to 30% wider, and more often wider."], "caution": "Some of these results are doubtful; see the notes after them.", "values": {"host_band_gap_eV": 4.2, "stable_charges": null, "transition_levels": [{"charges": "0/-1", "above_valence_band_eV": null, "below_conduction_band_eV": null}, {"charges": "-1/-2", "above_valence_band_eV": 1.95, "below_conduction_band_eV": 2.25, "kind": "hole localised at the defect"}], "growth_for_these_energies": {"favours_the_defect": "most", "chemical_potentials_from_elements_at_0_K_eV": {"La": -9.41, "V": -5.91}, "in_equilibrium_with": ["the phases into which the crystal would decompose, in its place", "O₂ gas at 1000 K and 1 bar", "solid LaVO₄ from the Materials Project"]}, "opposite_growth": {"chemical_potentials_from_elements_at_0_K_eV": {"La": -8.99, "V": -5.22}, "in_equilibrium_with": ["the phases into which the crystal would decompose, in its place", "solid V₂O₅ from our own calculations", "solid V₆O₁₃ from the Materials Project"], "adds_to_formation_energy_eV": 0.28}, "unpaired_electrons": {"0": 0, "-1": 1, "-2": 0}, "capture_of_a_carrier": {"charge_before": -1, "captures": "electron", "zero_phonon_line_eV": 2.25, "relaxation_energy_eV": 1.24, "mean_phonon_energy_meV": 29, "huang_rhys_factor": 42.6, "classical_barrier_to_nonradiative_capture_eV": 0.21, "emission_peak_if_radiative_eV": 1.01, "emission_width_at_300_K_eV": 0.63}}, "structure": {"cell": {"a": 4.974, "b": 9.489, "c": 7.44, "beta": 100.25}, "sites": [["La", "2e", 0.0784, 0.25, 0.0009], ["V", "2e", 0.7358, 0.25, 0.3487], ["V", "4f", 0.4441, 0.5725, 0.3011], ["O", "2e", 0.0654, 0.25, 0.3532], ["O", "2e", 0.6141, 0.25, 0.125], ["O", "2e", 0.7165, 0.25, 0.723], ["O", "4f", 0.2227, 0.0089, 0.1442], ["O", "4f", 0.2817, 0.1096, 0.7815], ["O", "4f", 0.3883, 0.5926, 0.5598]], "relaxed_in": "r²SCAN", "starting_structure": "a calculated one from the Materials Project"}, "ground_state": {"method": "r²SCAN", "program": "our DFT code", "energy_above_hull_meV_per_atom": 14, "magnetic_order": "none"}, "notes_on_the_results": {"notes": ["Charges from +4 to −2 were calculated, in a supercell of 78 atoms whose images lie 9.5 Å apart. There, at one mean-value k-point, away from Γ, VASP relaxed 25 defect structures with PBEsol, and then, with r²SCAN, the best at each charge that the defect held. A relaxation stops, often at its first step in the second functional, once it is predicted to gain under 4 meV more in the first or 8 meV in the second, and that gain is counted. One that runs out of steps may have up to 50 meV left. The size correction (after Kumagai and Oba) uses a static permittivity of 10 to 20 by axis. Of two sites it is on the one that is lowest at a charge of −2, by 1.23 eV in PBEsol. Its other charges were started only there, and on another site its levels may differ.", "Aligned by the mean electrostatic potential, HSE06's valence-band top lies 0.69 eV below r²SCAN's, and its conduction-band bottom 0.62 eV above r²SCAN's, whose gap is 2.89 eV with the supercell's settings. Unless it is said below, a deep level stays put while those edges move, so its depth changes by that edge's shift.", "The level (0/−1) isn't settled, since if the localised hole comes out too deep, it comes out too near the valence band. The crossing (0/−2) doesn't depend on that, and lies 1.92 eV above the valence-band top. At the level (−1/−2) the hole is localised on a single O (one with 3 La neighbours). Its energy is taken from the orbital that it empties, in the distorted cell with that orbital filled, since r²SCAN would spread it out, and moves with the valence-band top from r²SCAN to HSE06.", "At a charge of −2, it has 5 O at 2.20 to 2.55 Å, where V had 4 O at 1.63 to 1.80 Å, and lies 1.2 Å off the site, and one O atom has moved 1.2 Å away from the defect's site. At a charge of 0, it has 7 O at 2.29 to 2.79 Å, where V had 4 O at 1.63 to 1.80 Å, and lies 1.1 Å off the site, and one O atom has moved 1.8 Å away from the defect's site. At a charge of +1, with one unpaired electron and 93% of the atoms' spin on two O, it has 8 O at 2.29 to 2.56 Å, where V had 4 O at 1.63 to 1.80 Å, and lies 1.1 Å off the site, and 3 O atoms have moved 0.7 to 0.9 Å off their sites. At a charge of +4, it has 7 O at 2.29 to 2.69 Å, where V had 4 O at 1.63 to 1.80 Å (of which 1 O is now 2.97 Å away), and lies 0.5 Å off the site, and 2 O atoms have moved 2.0 to 2.4 Å off their sites. At a charge of −1 the defect has the localised hole. 86% of its orbital is on one O. The O's 3 bonds to La, of 2.22 to 2.41 Å, lengthen by between 0.16 and 0.43 Å.", "At a charge of +2 it or the atoms near it can rearrange, but the best such structure that was found misses being stable by 0.28 eV where it comes nearest: it has 7 O at 2.26 to 2.59 Å, where V had 4 O at 1.63 to 1.80 Å (of which 1 O is now 3.12 Å away), and lies 0.9 Å off the site, and 2 O atoms have moved 1.3 to 1.4 Å off their sites.", "These energies put the crystal 14 meV per atom above its competing phases of other formulas, which is within the functional's error, so it is taken as level with them, which narrows the chemical potentials' range or fixes them.", "At a charge of −1 the defect can capture an electron from the conduction-band bottom, which frees 2.25 eV. The atoms then move, by 8.0 amu^½ Å in mass-weighted distance, and give 1.24 eV to phonons, so the emission peaks at 1.01 eV. Of that relaxation, 0.38 eV is the correction for the cell's size, mostly for the ions' polarisation beyond it. The motion and its forces are only those within the cell. By the forces that set off that motion, the phonons' mean energy is 29 meV, and so the Huang–Rhys factor is 43. That makes the band 0.45 eV wide at half its height in the cold, and 0.63 eV at 300 K. The two states' parabolas cross 0.21 eV up, which is the classical barrier to capture without light. Any error in HSE06's gap passes into these energies. Stiff modes rule the phonons' mean energy, so the Huang–Rhys factor is a lower bound. The electron is taken from its band's edge, though by this method it first traps itself in this crystal, by 0.50 eV, which would lower the zero-phonon line by as much. In our tests in GaN, this method's emission peaks were 0.15 to 0.9 eV too low.", "At a charge of +1, but for the move of the valence-band top to HSE06's, holes are bound hardly more deeply than in the perfect crystal, if at all, and may lie on the host. So that charge isn't counted. The closed shell at a charge of +2 came out unstable beside a stable open one, from whose structure it wasn't started. So a lower form or spin of it may have been missed, and its energy and levels aren't settled. By this method a hole also traps itself in the perfect crystal, by 0.57 eV, so no more than the rest of its depth binds it to the defect. Whether a charge more positive than 0 is stable isn't known, since that turns on an energy that this method can't give.", "These numbers aren't settled, and are only for information. The charges that came out stable are +4, +1, 0, −1 and −2. With the Fermi level at the valence-band top, the formation energy came out at 1.44 eV at a charge of +4, 2.55 eV at +3, 3.43 eV at +2 and 4.01 eV at +1. Counted from the valence-band top, the runs put the level (+4/+1) at 0.86 eV, the level (+1/0) at 1.35 eV and the level (0/−1) at 1.89 eV.", "The charge −1 is stable by only 0.03 eV, which is within this method's error, so it may not be stable at all. This La has no valence electron left to give once the defect's charge is −2, so at 0 and +4 the further holes are on the host's atoms, some of which may have formed a new bond. Only the nearest neighbours are listed, so longer bonds may be left out. In such a compound of V, HSE06's gap may be too wide as well as too narrow, and the levels' depths err with it. The edges' error also passes into the formation energies of charged states, and of those with a shallow or localised carrier."]}, "run_times": {"this_property": ["Our DFT code, r²SCAN single point (26 atoms, 24 k-points): 10 s on 4 vCPUs (AMD EPYC).", "Our DFT code, HSE06 single point with band energies (26 atoms, 24 k-points, bands at 3 k-points): 2.2 min on 16 vCPUs (AMD EPYC).", "Our DFT code, r²SCAN single point with band energies (26 atoms, 63 k-points, bands at 4 k-points): 9 s on 16 vCPUs (AMD EPYC).", "Our DFT code, r²SCAN DFPT Γ-point phonons, permittivity and Born charges with their ground state (26 atoms, 48 k-points, further k-points of its own for the field's response): 98 s on 16 vCPUs (AMD EPYC).", "pydefect, finite-size charge corrections, 36 runs: 2 to 4 s each on 4 vCPUs (AMD EPYC), summing to 98 s.", "Its runs, timed or not, include those on the perfect crystal, and any on an element, but not those behind its hull of competing phases."]}}